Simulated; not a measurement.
{"step": "(CH3)2NNH2* → N(CH3)2* + NH2*", "covered_by": "(MeCp)*, 3 in the cell, or 1.9 a nm²", "abbreviations": {"MeCp": "methylcyclopentadienyl, C6H7"}, "face": "Ru(0001)", "about": "Part of a network of reactions for the thermal atomic layer deposition of Ru on itself. The slab was cut from the crystal at rev-vdW-DF2's lattice (a = 2.711, c = 4.276 Å), and is 6.4 Å thick, with its lowest 50% of atoms held. In rev-vdW-DF2's tests of this slab with Cl, CO and an adatom, a finer k-mesh than the energies' moved an energy of adsorption by up to 0.01 eV (0.5%), a wider cell (where the site was the same) by 0.01 eV (0.6%), and more held layers by 0.07 eV (3.3%), where the percentages are of those energies' mean size.", "method": "Plane-wave PAW DFT in our DFT code. rev-vdW-DF2 made the structures and vibrations, from starts that learned potentials proposed, and r²SCAN+rVV10, optB88-vdW and RPBE are single points on those structures. optB88-vdW is close kin to rev-vdW-DF2, so their agreement shows little. RPBE has no dispersion, so it binds large fragments too weakly, to the slab and to each other. A star marks what is adsorbed. Energies are electronic, with no zero-point energy unless they say so. PET-MAD ran with D3 dispersion. The slab is Ru100, with its lowest 50 atoms held, in a cell of 1.59 nm² by 25 Å, with a dipole correction. Its k-mesh is 2×2 shifted for structures and 3×3 shifted for energies, which are extrapolated from a Gaussian smearing of 0.2 eV. Each energy had a search for lower electronic states. rev-vdW-DF2's also tested for a magnet, and the other methods have spin only where it found one. In a bond or a structure the slab's atoms are marked (s) and the layer's (l), and z is from the slab's highest atom under the layer alone. Atoms count as bonded within 1.22 times the sum of their covalent radii plus 0.1 Å, and hollows of different stacking aren't told apart. Wavenumbers are with the slab held still, so by the reduced mass the stretch of a bond to one of its atoms is too low, by up to about half where that atom is much the lighter. The layer is held still too, so the stretch of a heavy atom's bond to one of its light atoms can be several times too low. The layer's copies are spectators, and whatever the equation names is added to them. Every structure has that same count, which stay whole on the slab but are arranged anew, and its energy is taken against the layer alone, as its own search arranged it, which needn't be the lowest way. What is added can squeeze the spectators into the rest of a small cell, which can cost more than on a wide face at this coverage. Only a metal atom that is added, bare or in a complex, may bond to spectators, and not if one of its ligands is their like. Any other bond to one counts as another species, and so as another step. Whether such a layer would form, or last at a process's temperature, isn't tested here. Each reactant and product is at its lowest found, in a cell of its own with the whole layer.", "the_layer_alone_in_rev-vdW-DF2": {"copies_by_their_bonds": {"C to 1 Ru (×5)": 2, "C to 1 Ru (×4); C to 2 Ru": 1}}, "search": "The learned potential PET-MAD began 18 scans and 40 guesses with the bonds half made, tried tops in 64 further arrangements of the spectators, and refined the lowest. DFT tried 3 of its lowest paths, and a lower one may exist. Moves between sites, of the spectators too, are taken to be faster than the step.", "known_errors": ["Against 15 barriers of small molecules on Ru, Rh, Ir and NiAl, derived from measurements (three are those of functionals that match molecular beams, one of them RPBE), the mean absolute error was 0.41 eV (46% of the mean size) in rev-vdW-DF2, 0.50 (55%) in r²SCAN+rVV10, 0.35 (39%) in optB88-vdW and 0.16 (18%) in RPBE. On average rev-vdW-DF2 put the 7 from the gas 0.56 eV (77%) too low, the 5 splittings on the surface 0.29 eV (31%) too low and the 3 recombinations 0.28 eV (22%) too high. In rev-vdW-DF2, 29 differences between them of over 0.2 eV (0.87 on average) were 58% off, and 86% had the right sign. So rev-vdW-DF2 missed our pass mark (0.2 eV and 25%, with differences under 50% off and 85% right in sign). RPBE met it. Trends between faces are barely tested. No measured case had a halogen, a precursor or a large ligand, or was on Mo or a silicide.", "That check is of clean faces. Among spectators only two values were checked, water's binding among O on Ru and CO's barrier to burning among O on Rh (with 0.44 of a layer, against the measured 0.5), and the mean absolute error was 0.18 eV (20% of the mean size) in rev-vdW-DF2, 0.33 (37%) in r²SCAN+rVV10, 0.18 (21%) in optB88-vdW and 0.27 (30%) in RPBE. These are too few for a pass.", "A lower arrangement may exist. A fragment that is no step's reactant has seldom had such a start.", "Of 161 random states and tops on covered faces, a search twice as long from another seed found one lower by over 0.1 eV for 29 (18%), by 1.12 eV at most, and only a higher one for 25. It found one for 1 of the 2 that had none.", "In 14 random cases with no spin in the narrower cells, VASP's r²SCAN+rVV10 gave the saddles' heights over their two ends within 0.008 eV of this program's on average (1.0% of their mean size), and 0.04 eV at worst."], "outcome": "The top is a saddle that was converged on DFT's forces, with a negative curvature along its mode. DFT relaxations from its two sides gave the structures before and after it. Those could stop at 0.05 eV/Å, so either may be a shelf and no true minimum.", "top_above_the_reactants_eV": {"covered": {"rev-vdW-DF2": 0.32, "r²SCAN+rVV10": 0.4, "optB88-vdW": 0.28, "RPBE": 0.34, "range": "0.12 eV, 36% of their mean size (0.12 eV without RPBE)"}, "clean": {"rev-vdW-DF2": 0.34, "r²SCAN+rVV10": 0.44, "optB88-vdW": 0.3, "RPBE": 0.34}}, "top_above_the_free_molecule_eV": {"covered": {"rev-vdW-DF2": -0.96, "r²SCAN+rVV10": -1.09, "optB88-vdW": -1.04, "RPBE": 0.53, "range": "1.62 eV, 179% of their mean size (0.13 eV without RPBE)", "signs": "differ, but only by RPBE's"}, "clean": {"rev-vdW-DF2": -1.47, "r²SCAN+rVV10": -1.63, "optB88-vdW": -1.51, "RPBE": -0.15}}, "rise_of_the_top_from_the_clean_face_eV": {"rev-vdW-DF2": 0.51, "r²SCAN+rVV10": 0.54, "optB88-vdW": 0.46, "RPBE": 0.68, "range": "0.22 eV, 40% of their mean size (0.08 eV without RPBE)", "signs": "agree"}, "rates": {"about": "By transition-state theory, at kT/h over the highest in free energy of the top and the two sides, with no tunnelling, diffusion or count of equivalent paths. Where two fragments meet, a constant is per site, and is to be multiplied by both coverages. The adsorbate's atoms vibrate harmonically on a rigid slab, with imaginary modes and those under 50 cm⁻¹ raised to that, which understates the entropy of what is loosely bound. They leave out the layer's own vibrations and the entropy of its arrangements. The products apart have no energy here, so no rise to them is counted.", "°C": [200, 300, 400], "forward": {"rev-vdW-DF2_zero_point_change_to_the_top_eV": -0.09, "rev-vdW-DF2_prefactor_over_the_top_at_300_°C_per_s": "9.9e+12", "log10_rate_constant_per_s": {"rev-vdW-DF2": [10.5, 11.0, 11.4], "r²SCAN+rVV10": [9.6, 10.2, 10.7], "optB88-vdW": [10.9, 11.3, 11.6], "RPBE": [10.2, 10.8, 11.2], "range": [1.3, 1.1, 0.9], "range_without_RPBE": [1.3, 1.1, 0.9]}}, "from_the_gas": {"about": "Of an ideal gas that is trapped at every collision, and then either leaves or takes this step, on 15 sites a nm². It assumes a free way to where the path begins, which may be a ready hole in the layer, so the real chance may be orders of magnitude lower.", "collisions_per_site_and_s_at_10_Pa": [10000.0, 9500.0, 8700.0], "log10_chance_per_collision_if_the_way_in_is_free": {"rev-vdW-DF2": [0.0, 0.0, 0.0], "r²SCAN+rVV10": [0.0, 0.0, 0.0], "optB88-vdW": [0.0, 0.0, 0.0], "RPBE": [-10.6, -9.5, -8.7], "range": [10.6, 9.5, 8.7], "range_without_RPBE": [0.0, 0.0, 0.0]}}}, "in_rev-vdW-DF2": {"apart": {"(CH3)2NNH2*": "N to 1 Ru (×2)", "NH2*": "N to 2 Ru"}, "along_the_path": {"before": {"eV_against_the_top_on_the_structures_mesh": -0.32, "parting_N5–N10_Å": 1.48, "bonded": "N to 1 Ru (×2)"}, "top": {"eV_against_the_top_on_the_structures_mesh": 0.0, "parting_N5–N10_Å": 1.85, "bonded": "N to 1 Ru (×2)"}, "after": {"eV_against_the_top_on_the_structures_mesh": -1.65, "parting_N5–N10_Å": 3.63, "bonded": "N to 2 Ru (×2)"}}, "at_the_top": {"bonds_to_the_slab_Å": {"N5–Ru(s)": [2.15], "N10–Ru(s)": [2.04]}, "own_bonds_Å": {"C1–N5": 1.46, "N5–C6": 1.46}, "bader_charge_e": -0.12, "bader_charges_e": {"C1": 0.29, "N5": -0.74, "C6": 0.3, "N10": -0.78}, "work_function_eV": {"the_layer_alone": 3.84, "with_it": 3.34}, "wavenumbers_cm-1": "414i 73 113 140 206 214 266 294 326 363 460 492 554 838 875 906 996 1050 1100 1149 1178 1359 1379 1385 1406 1412 1423 1439 2831 2860 2902 2933 2970 2988 3281 3391", "to_the_nearest_spectators_Å": ["H7–H(l) 2.08", "H11–H(l) 2.52", "H3–H(l) 2.83"], "structure_Å": "C1 0.00 0.00 2.91; H2 -0.27 0.38 3.91; H3 0.68 0.71 2.40; H4 0.54 -0.96 3.02; N5 -1.19 -0.22 2.09; C6 -2.19 -0.98 2.83; H7 -3.15 -0.95 2.27; H8 -1.87 -2.03 2.89; H9 -2.33 -0.58 3.85; N10 -2.00 1.44 1.96; H11 -1.28 2.03 2.39; H12 -2.80 1.35 2.59; Ru(s) -0.99 -0.59 -0.01; Ru(s) -2.32 1.72 -0.04; H(l) -4.36 -2.61 2.61; H(l) -1.87 4.47 2.25; H(l) 3.50 0.53 2.48"}}, "notes": ["Some of the clean face's values are from a cell of another width.", "In RPBE the reactant lies above the free molecule at this structure, so barriers and rates from that state mean little there."], "doubts": ["The barrier to getting through the layer from the gas has no estimate here, and may be what limits this step."], "run_times": ["a search for a fragment's layers with the learned potential PET-MAD (217 atoms): 6,153 s on 16 vCPUs (AMD EPYC).", "anneals by molecular dynamics, and relaxations with a learned potential, and not DFT (139 atoms): 61 s on one shared H100.", "relaxations with a learned potential, and not DFT (139 atoms): 2 s on one shared H100.", "rev-vdW-DF2 relaxation of a slab in our DFT code, 4 runs (139 atoms): 289 to 749 s each on 16 vCPUs (AMD EPYC).", "rev-vdW-DF2 single point on a slab in our DFT code, with a search for lower electronic states, 3 runs (139 to 151 atoms): 61 to 1,480 s each on 16 vCPUs (AMD EPYC, Intel Xeon).", "a search for a fragment's poses with the learned potential PET-MAD (112 atoms): 613 s on 16 vCPUs (AMD EPYC).", "a search for a step's saddles with the learned potential PET-MAD, 2 runs (112 to 151 atoms): 1,405 to 2,448 s each on 16 vCPUs (AMD EPYC).", "a search for a fragment's poses among spectators with the learned potential PET-MAD (151 atoms): 841 s on 16 vCPUs (Intel Xeon).", "rev-vdW-DF2 search for a saddle and its ends in our DFT code, with the learned potential PET-MAD choosing the steps (151 atoms): 1,867 s on 16 vCPUs (AMD EPYC).", "r²SCAN+rVV10 single point on a slab in our DFT code, with a search for lower electronic states, 2 runs (139 to 151 atoms): 557 to 630 s each on 16 vCPUs (AMD EPYC, Intel Xeon).", "optB88-vdW single point on a slab in our DFT code, with a search for lower electronic states, 2 runs (139 to 151 atoms): 117 to 142 s each on 16 vCPUs (AMD EPYC).", "RPBE single point on a slab in our DFT code, with a search for lower electronic states, 2 runs (139 to 151 atoms): 98 to 131 s each on 16 vCPUs (AMD EPYC).", "rev-vdW-DF2 force constants of an adsorbate by finite differences in our DFT code, 2 runs (151 atoms): 1,690 to 1,867 s each on 16 vCPUs (Intel Xeon)."]}